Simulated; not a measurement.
{"formula": "BaRuTeO6", "space_group": "P312", "property": "Bader charges", "method": {"name": "r²SCAN, with Bader's analysis of the density", "program": "our DFT code", "known_error": "In our tests on over 100 crystals, our DFT code's and VASP's mean charges of an element differed by 0.01 e in the median, and by about 0.3 e at most, in perchlorates, where our DFT code's match a calculation with all the electrons."}, "notes": ["A Bader charge is not an oxidation state: in a salt it's usually smaller, and in an alloy it also counts how the atoms share the space.", "Our own script averages the atoms' charges, and gives any maximum of the density on a bond between two like atoms of a non-metal or metalloid to those atoms.", "The values leave out spin–orbit coupling.", "The remaining notes are on the crystal's structure and ground state.", "The magnetic orders were compared without spin–orbit coupling, which is strong on Ru, and can change which is lowest.", "r²SCAN can choose the wrong magnetic order, or give one to a crystal that really has none."], "caution": "The crystal's structure or ground state is in some doubt; see the notes after the results.", "values": {"mean_charges_e": {"Ba": 1.72, "Ru": 1.89, "Te": 3.3, "O": -1.15}, "mean_basin_volumes_Å3": {"Ba": 26.0, "Ru": 11.1, "Te": 9.0, "O": 15.3}}, "structure": {"cell": {"a": 5.273, "c": 5.759}, "sites": [["Ba", "1a", 0, 0, 0], ["Ru", "1d", "1/3", "2/3", 0.5], ["Te", "1f", "2/3", "1/3", 0.5], ["O", "6l", 0.3905, 0.0066, 0.6917]], "relaxed_in": "r²SCAN", "starting_structure": "a calculated one, made by putting other elements into a structure from the Materials Project or the Crystallography Open Database and relaxing it with the learned potential PET-OMat"}, "ground_state": {"method": "r²SCAN", "program": "our DFT code", "energy_above_hull_meV_per_atom": 0, "magnetic_order": "antiferromagnetic", "kind_of_order_is_decided_in_this_method": false}, "notes_on_the_results": {"notes": ["The remaining notes are on the crystal's structure and ground state.", "The magnetic order is undecided, since the lowest states are too close to rank with confidence.", "The gap depends on the order: in r²SCAN and on the same k-points, another state, with a net moment of 2.0 μB per formula unit, has a gap that is 0.09 eV narrower.", "Without a U, the gap in r²SCAN of a compound with moments on an open d shell can be several times too narrow."]}, "run_times": {"this_property": ["Our DFT code, r²SCAN single point with Bader charges (18 atoms, 196 k-points, spin-polarised): 16 s on 16 vCPUs (AMD EPYC)."]}}